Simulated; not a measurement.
{"formula": "La2Pt3AgGe4", "space_group": "P-4m2", "property": "orbital make-up of the electronic states", "method": {"name": "r²SCAN, with Löwdin's projections of the states", "program": "our DFT code", "known_error": "In our tests on 61 crystals, our DFT code and VASP agreed within 0.05 eV on a centre and 1 point on a share nine times in ten, but another choice of orbitals often changes a share by 10 to 60% of itself, and typically moves a centre by 0.1 eV, or by 0.3 for an early metal's d and 0.7 for a metal's p."}, "notes": ["Our DFT code projects the states on free atoms' orbitals, made orthogonal by Löwdin's method, and our own script averages over energy, so counts and shares are approximate.", "A shell's centre is the mean energy of the middle 80% of its filled states, over all its element's atoms, and its marks are the means around their 10% and 90% points. Its count includes its share of the bonds, so a formally empty shell has one too.", "Energies are from the Fermi level, and states are counted down to −12 eV, or −17 for La 5d, Ge 4s and Ge 4p. A shell may have gaps between its marks, so its centre is a mean and needn't be a level. Weight in a distant band can pull a mark far out, and the centre too.", "Densities of states are of both spins, and are converged to about 5%, except beside narrow peaks and in dips. Those at the Fermi level are averaged over about 0.1 eV, so beside a steep edge they take in its tail.", "The rest of the states lies in shells that aren't named, such as most elements' outer s, or in no orbital, as between the atoms. Most metals' empty p shells aren't projected on, so their neighbours' counts and shares take in part of that weight.", "The d shell of La is wide enough to take in part of the neighbours' states, so its weight in the filled states and at the Fermi level can be too high.", "The f shell of La is empty in the free atom, so its count is mixed in from other states, and its weight in the filled states and at the Fermi level depends much on the projection.", "These states are calculated without spin–orbit coupling, which would split Pt 5d."], "structure": {"cell": {"a": 4.424, "c": 10.113}, "sites": [["La", "2g", 0, 0.5, 0.2549], ["Pt", "1a", 0, 0, 0], ["Pt", "2g", 0, 0.5, 0.6174], ["Ag", "1b", 0.5, 0.5, 0], ["Ge", "1c", 0.5, 0.5, 0.5], ["Ge", "1d", 0, 0, 0.5], ["Ge", "2g", 0, 0.5, 0.8637]], "relaxed_in": "r²SCAN", "starting_structure": "a calculated one from the Alexandria database"}, "values": {"filled_shells": {"La 5d": {"electrons_per_atom": 2.2, "centre_eV": -2.67, "lower_mark_eV": -8.1, "upper_mark_eV": -0.4}, "La 4f": {"electrons_per_atom": 0.2, "centre_eV": -2.0, "lower_mark_eV": -5.7, "upper_mark_eV": -0.2}, "Pt 5d": {"electrons_per_atom": 8.9, "centre_eV": -3.86, "lower_mark_eV": -5.8, "upper_mark_eV": -1.9}, "Ag 4d": {"electrons_per_atom": 9.7, "centre_eV": -5.36, "lower_mark_eV": -6.1, "upper_mark_eV": -3.8}, "Ge 4s": {"electrons_per_atom": 1.4, "centre_eV": -9.03, "lower_mark_eV": -10.8, "upper_mark_eV": -2.9}, "Ge 4p": {"electrons_per_atom": 2.8, "centre_eV": -3.48, "lower_mark_eV": -6.4, "upper_mark_eV": -0.6}}, "states_at_the_fermi_level_per_eV_per_atom": 0.45, "mean_states_per_eV_per_atom_in_ranges_from_the_fermi_level": {"−1.5 to 0 eV": 0.54, "−0.3 to 0 eV": 0.46, "0 to 0.3 eV": 0.41, "0 to 1.5 eV": 0.32}, "shares_at_the_fermi_level_percent": {"Ge 4p": 33, "La 5d": 27, "Pt 5d": 20, "Ge 4s": 7, "La 4f": 5, "Ag 4d": 2, "the rest": 7}, "states_at_the_fermi_level_per_eV_per_atom_of_its_element": {"La 5d": 0.6, "La 4f": 0.11, "Pt 5d": 0.3, "Ag 4d": 0.088, "Ge 4s": 0.074, "Ge 4p": 0.37}}, "ground_state": {"method": "r²SCAN", "program": "our DFT code", "energy_above_hull_meV_per_atom": 14, "magnetic_order": "none"}, "notes_on_the_results": {"notes": ["Within 1.5 eV of the Fermi level the density of states, per eV and atom and averaged over about 0.1 eV, is highest (0.70) at −1.20 eV. Within 1.5 eV of the Fermi level it is lowest (0.23) at +1.20 eV."]}, "run_times": {"this_property": ["Our DFT code, r²SCAN single point with density of states (10 atoms, 256 k-points, 1,575-point k-mesh for the density of states): 33 s on 16 vCPUs (AMD EPYC)."]}}